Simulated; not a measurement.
{"formula": "Rb3K3Se4S2", "space_group": "P-62m", "property": "effective masses", "method": {"name": "r²SCAN+rVV10 without spin–orbit coupling or phonons, as the bare bands' conductivity masses, averaged over each edge's carriers at 300 K", "program": "The DFT code and BoltzTraP2 26.3.1", "known_error": "In our tests against HSE06 with spin–orbit coupling, r²SCAN's mean masses were 8% off for the electrons of 12 semiconductors and 13% off for the holes of nine, which were mostly too light."}, "notes": ["A carrier's mass is the harmonic mean over directions.", "The distance to the next band is the least at one k-point, among the states within 0.1 eV of the edge.", "Spin–orbit coupling splits a degenerate valence top, and can make the holes' density-of-states mass lighter.", "The remaining notes are on the crystal's structure and ground state.", "The gap in r²SCAN+rVV10 is typically 20 to 30% too narrow, by our tests."], "values": {"electron_mass_mₑ": 0.41, "electron_masses_by_direction_mₑ": {"in the ab plane": 2.0, "along c": 0.16}, "electron_density_of_states_mass_mₑ": 0.79, "effective_density_of_conduction_states_at_300_K_per_cm3": 1.8e+19, "conduction_bottom_at": "A", "distance_to_the_next_conduction_band_eV": 0.27, "hole_mass_mₑ": 2.2, "hole_masses_by_direction_mₑ": {"in the ab plane": 4.4, "along c": 1.1}, "hole_density_of_states_mass_mₑ": 3.7, "effective_density_of_valence_states_at_300_K_per_cm3": 1.8e+20, "valence_top_at": "Γ", "distance_to_the_next_valence_band_eV": 0.0}, "structure": {"cell": {"a": 8.868, "c": 6.12}, "sites": [["Rb", "3f", 0.3493, 0, 0], ["K", "3g", 0.699, 0, 0.5], ["Se", "4h", "1/3", "2/3", 0.3037], ["S", "2e", 0, 0, 0.1748]], "relaxed_in": "r²SCAN+rVV10", "starting_structure": "a calculated one from the Open Quantum Materials Database"}, "ground_state": {"method": "r²SCAN+rVV10", "program": "dft", "energy_above_hull_meV_per_atom": 13, "magnetic_order": "none"}, "notes_on_the_results": {"notes": ["Two bands meet at the valence top, to within 5 meV."]}, "run_times": {"this_property": ["r²SCAN+rVV10 single point with band energies (12 atoms, 36 k-points, bands at 20 k-points): 23 s on 4 vCPUs (AMD EPYC).", "r²SCAN+rVV10 single point with band energies, 5 runs (12 atoms, 36 k-points): from 19 s (bands at 177 k-points) to 42 s (bands at 320 k-points) on 16 vCPUs (AMD EPYC), summing to 2.2 min.", "BoltzTraP2, band interpolation and Boltzmann transport (12 atoms, 8 bands, 489 irreducible k-points): 14 s on 4 vCPUs (AMD EPYC).", "Together these used 38 vCPU-minutes."]}}